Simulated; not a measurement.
{"formula": "Na3YbAt6", "space_group": "C2", "property": "relaxed structure and formation energy", "method": {"name": "r²SCAN+rVV10", "program": "our DFT code", "known_error": "On compounds with a large volume per atom in our tests, it missed measured formation enthalpies by 0.06 eV per atom and volumes by 1.7% on average."}, "notes": ["The values with spin–orbit coupling rest on a further run, with no atom moved and the spins started along c. All the others leave it out. In our tests on six compounds, our DFT code and VASP differed by 0.01 eV per atom on average in the coupling's effect on the formation energy.", "The hull is built from a list of measured and predicted phases of these elements, in the same method. Most of those were relaxed by a learned potential and then loosely by DFT, which in a few left the potential's cell as it was.", "A label such as Na1 counts that element's sites, in the structure's order.", "The formation energy is relative to bcc Na, fcc Yb and solid At₂ (a calculated form, as the solid has never been made).", "Our list of phases has no other structure of this formula, so none was compared.", "Nearly all the compounds of At from which the hull is built are copies of like elements' compounds, so a missing competing phase is likelier than usual.", "r²SCAN binds trivalent Yb too weakly, by about 0.6 eV for each Yb atom beyond its usual error, and divalent YbCl₂ by 0.4, in our tests against measurement. It also puts Yb's filled 4f levels too high, which narrows the gap of a compound of divalent Yb or closes it. Spin–orbit coupling, left out unless a result names it, is strong in At. In our r²SCAN tests it raised four astatides' formation energies by 0.2 eV per At atom, lowered KAtF₄'s by as much, and narrowed the astatides' gaps by up to 0.9 eV.", "Astatine has no stable isotope, so this crystal is radioactive.", "r²SCAN+rVV10 can give a metal moments that are too large, or that the real one lacks, and can choose the wrong order."], "caution": "Some of these results are doubtful; see the notes after them.", "values": {"formation_energy_eV_per_atom": -1.194, "energy_above_hull_meV_per_atom": 25, "band_gap_eV": 0.0, "states_at_fermi_level_per_eV_per_atom": 0.41, "unenhanced_sommerfeld_coefficient_mJ_per_K2_per_mol_of_atoms": 0.96, "density_g_per_cm3": 6.29, "volume_Å3_per_atom": 39.68, "magnetic_order": "antiferromagnetic", "kind_of_order_is_decided_in_this_method": true, "net_moment_μB_per_formula_unit": 0.0, "formation_energy_with_spin_orbit_eV_per_atom": -1.101, "band_gap_with_spin_orbit_eV": 0.0, "states_at_fermi_level_with_spin_orbit_per_eV_per_atom": 0.66, "dimensions_of_bonding": 3, "is_polar": true, "nearest_neighbours_Å": {"Yb–At": 3.13, "Na–At": 3.22}, "neighbours": {"Na1 and Na2": "6 At at 3.24 to 3.29 Å [NaAt₆ octahedron, angles 85 to 93°]", "Na3": "6 At (2 at 3.22, 2 at 3.23 and 2 at 3.26 Å) [NaAt₆ octahedron, angles 86 to 94°]", "Yb": "6 At (4 at 3.13 and 2 at 3.14 Å) [YbAt₆ octahedron]", "At1, At2 and At3": "1 Yb at 3.13 to 3.14 Å and 3 Na at 3.22 to 3.29 Å"}, "lowest_mixture_of_other_formulas": [{"formula": "NaAt", "space_group": "Fm-3m", "share_of_atoms": 0.6, "formation_energy_eV_per_atom": -1.26, "structure_is_by_analogy": true}, {"formula": "Yb2At5", "space_group": "P2_1/m", "share_of_atoms": 0.35, "formation_energy_eV_per_atom": -1.324, "structure_is_by_analogy": true}, {"formula": "At", "share_of_atoms": 0.05}], "energy_above_that_mixture_meV_per_atom": 25}, "structure": {"cell": {"a": 7.941, "b": 13.81, "c": 7.739, "beta": 110.75}, "sites": [["Na", "2a", 0, 0, 0], ["Na", "2a", 0, 0.3406, 0], ["Na", "2b", 0, 0.8403, 0.5], ["Yb", "2a", 0, 0.6719, 0], ["At", "4c", 0.2394, 0.6689, 0.7538], ["At", "4c", 0.2515, 0.8303, 0.2538], ["At", "4c", 0.2458, 0.5131, 0.2555]], "relaxed_in": "r²SCAN+rVV10", "before_relaxation": {"source": "a guess, made by putting other elements into another crystal's structure, with its cell estimated from like compounds, by learned potentials and a fit to DFT's volumes", "space_group": "C2", "cell": {"a": 8.004, "b": 13.711, "c": 7.991, "beta": 109.76}, "sites": [["Na", "2a", 0, 0, 0], ["Na", "2a", 0, 0.3311, 0], ["Na", "2b", 0, 0.8394, 0.5], ["Yb", "2a", 0, 0.6643, 0], ["At", "4c", 0.2332, 0.6674, 0.7632], ["At", "4c", 0.2361, 0.8242, 0.241], ["At", "4c", 0.2411, 0.5038, 0.2342]]}}, "notes_on_the_results": {"notes": ["One compound that might be among its lowest competing phases, Yb₆At₁₃ (structure by analogy, space group P-1, with 38 atoms in its primitive cell), went uncalculated, so the energy above the hull may be too low.", "DFT reaches this structure both by itself and after a learned potential has taken the relaxation's first steps. No distortion of lower symmetry was looked for, except any that an order of spins or orbitals brings, so the crystal may be unstable against one.", "The states at the Fermi level are averaged over about 0.1 eV. Its bands overlap so little that this average may be what gives it most of them, so they and the Sommerfeld coefficient are only rough.", "The relaxed crystal is itself among the listed phases, one built by analogy with a form of Na₃GdI₆.", "Any gap is under 0.05 eV, as the valence and conduction bands touch or nearly do. They are at most 0.03 eV apart.", "Spin–orbit coupling's change in the states at the Fermi level is so large that it may come from a sharp peak in the density of states, and is then unreliable.", "Spin–orbit coupling takes its largest spin moment from 0.58 to 0.38 μB."]}, "run_times": {"relaxation_and_ground_state": ["The learned potential PET-MAD, first guess at the structure, which DFT may not use (10 atoms): 8 s on 4 vCPUs (AMD EPYC).", "Our DFT code, r²SCAN+rVV10 single point, 2 runs (10 atoms, 3×3×3 k-mesh, spin-polarised): 6.4 to 7.3 min each on 4 vCPUs (Intel Xeon).", "Our DFT code, r²SCAN+rVV10 single point, 12 runs (light settings): from 59 s (10 atoms, 5×5×5 k-mesh) to 9.4 min (20 atoms, 90 k-points, spin-polarised) on 16 vCPUs (Intel Xeon), summing to 49 min.", "Our DFT code, r²SCAN+rVV10 relaxation, 4 runs (spin-polarised): from 7.3 min (10 atoms, 32 k-points, 6 steps) to 71 min (10 atoms, 96 k-points, 31 steps) on 16 vCPUs (Intel Xeon), summing to 1.8 h.", "Our DFT code, r²SCAN+rVV10 single point with band energies (20 atoms, 120 k-points, bands at 120 k-points, spin-polarised): 28 min on 16 vCPUs (Intel Xeon).", "Our DFT code, r²SCAN+rVV10 single point with density of states (20 atoms, 30 k-points, 240-point k-mesh for the density of states, spin-polarised): 14 min on 16 vCPUs (Intel Xeon).", "Our DFT code, r²SCAN+rVV10+SOC single point with density of states, with its SCF unconverged (20 atoms, 30 k-points, 240-point k-mesh for the density of states): 80 min on 16 vCPUs (Intel Xeon).", "Our DFT code, r²SCAN+rVV10+SOC single point with density of states (20 atoms, 30 k-points, 240-point k-mesh for the density of states): 88 min on 32 vCPUs (AMD EPYC).", "Together these used 122 vCPU-hours."]}}